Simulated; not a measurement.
{"formula": "RbK2Ag3Bi2", "space_group": "R-3m", "property": "refractive index and optical absorption", "method": {"name": "r²SCAN+rVV10 by independent particles, moved to HSE06's gap, without excitons, local fields, phonons or spin–orbit coupling", "program": "dft", "known_error": "In our tests on 54 crystals with direct gaps over 1.2 eV, it missed the refractive index measured below the gap by 3% on average, while Abbe numbers were about a quarter too high, and absorption near the edge was often only half the measured."}, "notes": ["If p, d or f levels of Bi form a band edge, spin–orbit coupling mixes them, which can shrink the spread between polarisations.", "The onsets share the error of HSE06's gap. In our tests on 56 compounds of Tl, Pb or Bi, HSE06 without spin–orbit coupling missed the measured gap by 0.5 eV on average, and was usually too wide.", "Coordinates of k are in the reciprocal axes of the conventional cell.", "The remaining notes are on the crystal's structure and ground state.", "The gap in r²SCAN+rVV10 is typically 20 to 30% too narrow, by our tests.", "With spin–orbit coupling a gap in r²SCAN+rVV10 is usually too narrow, so it needn't be nearer the real one than the gap without."], "caution": "Some of these results are doubtful; see the notes after them.", "structure": {"cell": {"a": 6.173, "c": 23.08}, "sites": [["Rb", "3a", 0, 0, 0], ["K", "6c", 0, 0, 0.4163], ["Ag", "9d", 0.5, 0, 0.5], ["Bi", "6c", 0, 0, 0.2601]], "relaxed_in": "r²SCAN+rVV10", "starting_structure": "a calculated one from the Open Quantum Materials Database"}, "values": {"refractive_index_at_long_wavelengths": 3.11, "electronic_permittivity": 9.66, "refractive_index_at_589_nm": 4.97, "refractive_index_at_589_nm_by_polarisation": {"across c": 4.27, "along c": 6.16}, "birefringence_at_long_wavelengths": 0.214, "birefringence_at_589_nm": 1.896, "abbe_number": null, "onset_of_direct_absorption_at_1_per_μm_eV": 1.51, "onset_above_band_gap_eV": 0.04, "onset_of_direct_absorption_at_10_per_μm_eV": 2.06, "direct_absorption_at_589_nm_per_μm": 17, "efficiency_of_an_ideal_solar_cell_0.5_μm_thick_by_direct_absorption_percent": 30.5}, "ground_state": {"method": "r²SCAN+rVV10", "program": "dft", "energy_above_hull_meV_per_atom": 0, "magnetic_order": "none"}, "notes_on_the_results": {"notes": ["Every transition is moved up by 0.27 eV, which makes the least direct gap 1.49 eV, as in HSE06. The band gap in HSE06 is 1.47 eV, and without phonons nothing is absorbed between the two.", "The transition across r²SCAN+rVV10's least direct gap, at the zone-boundary point k = (0, 0, 1.5), is allowed: its Kane energy 2|p|²/m is 4.31 eV, as a mean over polarisations (6.5 across c and 0.00 along c). That is summed over the 2 transitions within about 0.03 eV of the lowest.", "Some polarisation reaches 1 per μm at 1.50 eV, and at 2.05 eV all of them do, a spread of 0.55 eV. By axis, it is first reached at 1.50 eV across c and 2.05 eV along c.", "Up to 8 eV, the mean ε₂, smoothed by 0.1 eV, has a peak of 22 at 2.7 eV.", "Light of 589 nm lies above the direct gap, so the index there is the real part of a complex one, which we haven't tested and which can change fast with the wavelength. The mean index rises by 0.4054 from 656 to 486 nm, for an Abbe number of 9.8, which doesn't count, since the crystal absorbs at or near those wavelengths.", "Sunlight (AM1.5G) offers 30.1 mA/cm² above the band gap of 1.47 eV, of which a film 500 nm thick on a mirror, with no reflection at its front, absorbs 28.3. With only the radiative loss of a perfect absorber with that gap, a film's efficiency would be 30.5%.", "Spin–orbit coupling, which is left out, narrows the least direct gap by 0.39 eV, and may move the onsets by as much. A solar cell's efficiency could be far from this one."]}, "run_times": {"this_property": ["HSE06 single point with band energies (8 atoms, 108 k-points, bands at 3 k-points): 31 s on 16 vCPUs (AMD EPYC).", "r²SCAN+rVV10 single point with independent-particle optics (8 atoms, 108 k-points, 102 bands, k·p interpolation between the k-points): 43 s on 4 vCPUs (AMD EPYC).", "r²SCAN+rVV10 single point with independent-particle optics (8 atoms, 108 k-points, 1 k-point for the optics, 14 empty bands): 24 s on 4 vCPUs (AMD EPYC).", "Together these used 13 vCPU-minutes."]}}